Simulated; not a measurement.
{"formula": "CaMn3Ga4O12", "space_group": "Im-3", "property": "optical response and colour of a metal", "method": {"name": "r²SCAN+U (U = 1.7 eV on Mn)", "program": "dft", "known_error": "In our tests on 21 metals, its reflectance near 633 nm missed the measured one by 4 percentage points in the median, but by 19 to 28 in copper, TiN and AuAl₂, and in an earlier test by 38 in VN."}, "notes": ["The spectrum is that of independent particles, without local fields or spin–orbit coupling. The free electrons' damping isn't calculated, but taken as 0.1 eV. The transitions between bands are smeared by 0.1 eV, and their lifetimes, which would smooth peaks and dips, are left out.", "A reflectance is a flat surface's at normal incidence, and the colour is that of its mirror reflection in daylight. They and ε are means over polarisations. The film is free-standing and has that mean ε, and the sunlight is AM1.5G. The sphere is far smaller than the wavelength, and a value for a range is a mean over photon energy.", "These are the figures of the magnetic order that is given, and can change much with that order. The plasma energy and colour can be far off if the moments are false.", "The lowest plasmon is taken as the first energy at which ε₁ rises through zero with an ε₂ under 2, or under 5 if that zero is sharp. The strongest peak of energy loss can lie far higher. Over 8 eV ε₁ often grazes zero, so the plasmon can be many eV wide, and another zero could have counted. Its energy hasn't been tested against measurement.", "The remaining notes are on the crystal's structure and ground state.", "r²SCAN+U can choose the wrong magnetic order, or give one to a crystal that really has none."], "caution": "The crystal's structure or ground state is in some doubt; see the notes after the results.", "values": {"unscreened_plasma_energy_of_free_electrons_eV": 1.28, "lowest_plasmon_eV": 20.39, "interband_onset_eV": null, "reflectance_percent": {"450 nm": 16, "550 nm": 13, "633 nm": 11, "650 nm": 11}, "permittivity_at_633_nm": {"ε1": 4.0, "ε2": 0.3}, "interband_ε2": {"0.5 eV": 9.3, "0.75 eV": 3.1, "1 eV": 1.8, "1.25 eV": 1.1, "1.5 eV": 1.1, "2 eV": 0.26, "3 eV": 0.72, "5 eV": 3.7}, "colour_CIELAB": {"L*": 43, "a*": -1, "b*": -7, "C*": 7}, "sunlight_absorbed_by_an_opaque_piece_percent": 85, "daylight_through_a_10_nm_film_percent": 94, "absorption_of_a_small_sphere_in_water_um2_per_um3": {"400 to 700 nm": 1.2, "700 to 1350 nm": 4.3}, "mean_interband_ε2_from_800_to_2500_nm": 2.7}, "structure": {"cell": {"a": 7.363}, "sites": [["Ca", "2a", 0, 0, 0], ["Mn", "6b", 0, 0.5, 0.5], ["Ga", "8c", 0.25, 0.25, 0.25], ["O", "24g", 0, 0.1775, 0.3114]], "relaxed_in": "r²SCAN+U (U = 1.7 eV on Mn)", "starting_structure": "a calculated one from the Alexandria database"}, "ground_state": {"method": "r²SCAN+U", "program": "dft", "energy_above_hull_meV_per_atom": 97, "magnetic_order": "ferromagnetic"}, "notes_on_the_results": {"notes": ["The mean ε₁ first rises through zero at 0.82 eV, but with an ε₂ of 2.5 that is too damped to count as a plasmon. With such a loss a zero counts only if its width is under a fifth of its energy, and this one's width is 0.32 eV. The lowest zero that is sharp, or has little loss, is the plasmon at 20.39 eV.", "Up to 8 eV, the mean ε₂ of the transitions between bands has 5 peaks, of which the lowest in energy and the most prominent are 9.7 at 0.4 eV, 4.9 at 3.5 eV, 5.2 at 4.6 eV and 4.8 at 5.5 eV. It is already over 1 at 0.3 eV, the lowest energy that is looked at, so no onset is given. But it falls under 1 higher up. Counting only energies below 5 eV, it stays there longest from 1.53 eV, and that stretch ends at 3.05 eV. A clear window, in which it stays under 1 just above the plasmon, is looked for only where the plasmon lies under 5 eV.", "Between 0.5 and 5 eV, a small sphere of it in water absorbs with its most prominent peak at 3.60 eV, where its cross-section for each volume is 21 μm² per μm³ and ε is 3.9 + 4.0i. By 5 eV that cross-section has risen further, to 30. The sphere's plasmon needs ε₁ near −3.5 and a small ε₂.", "The remaining notes are on the crystal's structure and ground state.", "The ground state's Fermi level lies about 0.2 eV below a gap of about 2.7 eV, with 1 hole between them for every 20 atoms. A functional without exact exchange, or a high symmetry, can spread out a carrier that the real crystal traps.", "The crystal comes out as a metal with its U, which suits insulators: a U favours moments, and an order of charges or orbitals that would open a gap can be missed."]}, "run_times": {"this_property": ["r²SCAN+U single point with independent-particle optics (20 atoms, 8×8×8 k-mesh, 184 bands, k·p interpolation between the k-points, spin-polarised): 1.9 min on 16 vCPUs (Intel Xeon)."]}}